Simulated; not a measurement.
{"formula": "BaS2O7", "space_group": "P-1", "property": "point defect", "of": {"defect": "interstitial Li"}, "method": {"name": "r²SCAN supercell at one k-point, searched from several starting structures in PBEsol, corrected for its size, and set against HSE06's band edges", "program": "VASP 6.6.1, with our DFT code for the band edges and the permittivity, and pydefect 0.10.1 for the correction"}, "notes": ["Charges from +1 to −1 were calculated, in a supercell of 60 atoms whose images lie 10.8 Å apart. There, at one mean-value k-point, away from Γ, VASP relaxed four defect structures with PBEsol, and then, with r²SCAN, the best at each charge that the defect held. A relaxation stops, often at its first step in the second functional, once it is predicted to gain under 4 meV more in the first or 8 meV in the second, and that gain is counted. One that runs out of steps may have up to 50 meV left. The size correction (after Kumagai and Oba) uses a static permittivity of 4.4 to 7.7 by axis.", "Only its likeliest places were calculated, so a lower one may have been missed.", "The remaining notes are on the crystal's structure and ground state.", "The gap in r²SCAN is typically 20 to 30% too narrow, by our tests."], "caution": "Some of these results are doubtful; see the notes after them.", "structure": {"cell": {"a": 5.202, "b": 8.038, "c": 10.257, "alpha": 99.65, "beta": 103.44, "gamma": 108.95}, "sites": [["Ba", "1a", 0, 0, 0], ["Ba", "1h", 0.5, 0.5, 0.5], ["S", "2i", -0.007, 0.6942, 0.2783], ["S", "2i", 0.1703, 0.6917, 0.7803], ["O", "2i", 0.0018, 0.8039, 0.18], ["O", "2i", 0.195, 0.2939, 0.6408], ["O", "2i", -0.1075, 0.7036, 0.7744], ["O", "2i", 0.1736, 0.5161, 0.8345], ["O", "2i", 0.2658, 0.6976, 0.3536], ["O", "2i", 0.2116, 0.6646, 0.6448], ["O", "2i", 0.3993, 0.8399, 0.8903]], "relaxed_in": "r²SCAN", "starting_structure": "a guess, made by putting other elements into another crystal's structure, and relaxing or resizing it with learned potentials"}, "values": {"stable_charges": null, "transition_levels": null, "formation_energy_with_fermi_level_at_valence_band_top_eV": null, "formation_energy_with_fermi_level_in_mid_gap_eV": null}, "ground_state": {"method": "r²SCAN", "program": "our DFT code", "energy_above_hull_meV_per_atom": 14, "magnetic_order": "none"}, "notes_on_the_results": {"notes": ["The band edges are HSE06's, by our DFT code, 7.0 eV apart. Aligned by the mean electrostatic potential, HSE06's valence-band top lies 0.87 eV below r²SCAN's, and its conduction-band bottom 0.26 eV above r²SCAN's, whose gap is 5.89 eV with the supercell's settings. Unless it is said below, a deep level stays put while those edges move, so its depth changes by that edge's shift.", "The defect's levels aren't settled, since at a charge of +1 and −1 the whole cell rearranged. Started from the same rearrangement, the perfect supercell gains nothing that matters in PBEsol, so the rearrangement is the defect's own, and reaches too far for this cell.", "These further numbers aren't settled. States at a charge of +1 and −1 aren't counted, since the whole cell rearranged. If they are counted, then by r²SCAN's own states, at +1 and −1, (+1/−1) lies 3.43 eV above the valence-band top. The formation energy in mid-gap is then 1.99 eV, under the conditions of growth that favour the defect most.", "The remaining notes are on the crystal's structure and ground state.", "The crystal's relaxation moved far from the starting structure."], "on_the_method": {"known_error": "This sort of defect wasn't checked systematically, but donors' levels deeper than 0.1 eV were 0.4 eV from measured ones on average, and anion vacancies' 0.6 eV; formation energies were 0.5 eV off for Schottky and Frenkel pairs, nearly all in halides, and a like calculation of neutral oxygen vacancies was 0.8 eV off."}}, "run_times": {"this_property": ["Our DFT code, r²SCAN single point (20 atoms, 30 k-points): 9 s on 4 vCPUs (AMD EPYC).", "Our DFT code, HSE06 single point with band energies (20 atoms, 18 k-points, bands at 3 k-points): 2.8 min on 16 vCPUs (Intel Xeon).", "Our DFT code, r²SCAN single point with band energies (20 atoms, 64 k-points, bands at 4 k-points): 19 s on 16 vCPUs (Intel Xeon).", "Our DFT code, r²SCAN DFPT Γ-point phonons, permittivity and Born charges with their ground state (20 atoms, 30 k-points, further k-points of its own for the field's response): 65 s on 16 vCPUs (AMD EPYC).", "pydefect, finite-size charge corrections, 7 runs: 1 to 3 s each on 4 vCPUs (AMD EPYC), summing to 14 s.", "Its runs, timed or not, include those on the perfect crystal, and any on an element, but not those behind its hull of competing phases."]}}